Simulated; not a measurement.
{"formula": "SiC", "space_group": "P6_3mc", "property": "point defect", "of": {"defect": "Cu on C's site", "site": ["C", "2a", 0, 0, 0.1874]}, "method": {"name": "r²SCAN supercell at one k-point, searched from several starting structures in PBEsol, corrected for its size, and set against HSE06's band edges, with the energies of the states that are stable or nearly so from a larger supercell of 184 atoms", "program": "VASP 6.6.1, with our DFT code for the band edges and the permittivity, and pydefect 0.10.1 for the correction", "known_error": "Twenty-nine levels of Ti to Cu, nearly all in tetrahedral semiconductors, were 0.2 eV from measured ones on average, but both in gaps of over 3.5 eV were 0.8 too high; formation energies were 0.5 eV off for Schottky and Frenkel pairs, nearly all in halides, and a like calculation of neutral oxygen vacancies was 0.8 eV off; those tests had no larger supercell. This method failed a later check on 3d metals on a host atom's site, though it would have passed without the cases in Ge. It missed 8 of 35 measured levels, and we allowed at most a fifth. With each missed one put at a band edge, it was off by 19% of the gap on average, and a guess of mid-gap by 23%. That leaves out 10 more, which it hadn't been run for. Of the 19 in hosts other than Ge it missed 1, and was off by 10%, against that guess's 24%."}, "notes": ["The remaining notes are on the crystal's structure and ground state.", "A crystal with this formula and space group has been made, but this one began from another, predicted structure, and needn't have the same arrangement of atoms.", "The gap in r²SCAN is typically 20 to 30% too narrow, by our tests."], "values": {"host_band_gap_eV": 3.14, "stable_charges": [3, 2, 1, 0, -1, -2], "further_charges_may_be_stable": true, "transition_levels": [{"charges": "+3/+2", "above_valence_band_eV": 1.23, "below_conduction_band_eV": 1.91}, {"charges": "+2/+1", "above_valence_band_eV": 1.35, "below_conduction_band_eV": 1.79}, {"charges": "+1/0", "above_valence_band_eV": 1.87, "below_conduction_band_eV": 1.27}, {"charges": "0/-1", "above_valence_band_eV": 2.69, "below_conduction_band_eV": 0.45}, {"charges": "-1/-2", "above_valence_band_eV": 3.09, "below_conduction_band_eV": 0.05}], "formation_energy_with_fermi_level_at_valence_band_top_eV": {"+3": 1.67, "+2": 2.9, "+1": 4.26, "0": 6.13, "-1": 8.82, "-2": 11.91, "-3": 15.76}, "formation_energy_with_fermi_level_in_mid_gap_eV": 5.83, "growth_for_these_energies": {"favours_the_defect": "most", "chemical_potentials_from_elements_at_0_K_eV": {"Cu": -0.1, "C": -0.6}, "in_equilibrium_with": ["elemental Si", "solid Cu₄Si from our own calculations"]}, "unpaired_electrons": {"+3": 0, "+2": 1, "+1": null, "0": null, "-1": null, "-2": 1}, "capture_of_a_carrier": {"charge_before": 2, "captures": "electron", "zero_phonon_line_eV": 1.79, "relaxation_energy_eV": 0.48, "mean_phonon_energy_meV": 63, "huang_rhys_factor": 7.7, "classical_barrier_to_nonradiative_capture_eV": 0.89, "emission_peak_if_radiative_eV": 1.31, "emission_width_at_300_K_eV": 0.45}}, "structure": {"cell": {"a": 3.078, "c": 10.076}, "sites": [["Si", "2a", 0, 0, 0], ["Si", "2b", "1/3", "2/3", 0.2501], ["C", "2a", 0, 0, 0.1874], ["C", "2b", "1/3", "2/3", 0.4381]], "relaxed_in": "r²SCAN", "starting_structure": "a calculated one from the Alexandria database"}, "ground_state": {"method": "r²SCAN", "program": "our DFT code", "energy_above_hull_meV_per_atom": 0, "magnetic_order": "none"}, "notes_on_the_results": {"notes": ["Charges from +3 to −3 were calculated, in a supercell of 96 atoms whose images lie 10.1 Å apart. There, at one mean-value k-point, away from Γ, VASP relaxed 69 defect structures with PBEsol, and then, with r²SCAN, the best at each charge that the defect held. A relaxation stops, often at its first step in the second functional, once it is predicted to gain under 4 meV more in the first or 8 meV in the second, and that gain is counted. One that runs out of steps may have up to 50 meV left. The size correction (after Kumagai and Oba) uses a static permittivity of 9.8 to 10.4 by axis. Each of two sites of C had its own search through the charges. The numbers here are for the site C1, on which the defect costs least in r²SCAN, to within 0.05 eV, at a charge of 0.", "Aligned by the mean electrostatic potential, HSE06's valence-band top lies 0.49 eV below r²SCAN's, and its conduction-band bottom 0.04 eV above r²SCAN's, whose gap is 2.61 eV with the supercell's settings. Unless it is said below, a deep level stays put while those edges move, so its depth changes by that edge's shift.", "With r²SCAN, VASP also relaxed the states that are stable or nearly so in a larger supercell, of 184 atoms whose images lie 13.0 Å apart, and corrected them likewise. That changed their energies by −0.22 eV at +3, −0.03 eV at +2, 0.00 eV at +1, −0.04 eV at 0, +0.04 eV at −1 and −0.08 eV at −2. The results include those changes, while the structures, the relaxation that follows a capture and any other state's energy are the first cell's. Counting from the valence-band top, the first cell alone gave (+3/+2) at 1.04 eV; (+2/+1) at 1.33 eV; (+1/0) at 1.91 eV; (0/−1) at 2.61 eV. A still larger cell might move (+3/+2) and (−1/−2) by up to as much again, either way.", "At a charge of −2, with one unpaired electron and 63% of the atoms' spin on one Cu and two Si, it has 4 Si at 2.05 Å, where C had 4 Si at 1.89 Å. At a charge of −1, it has 4 Si at 2.06 to 2.12 Å, where C had 4 Si at 1.89 Å, and lies 0.3 Å off the site. At a charge of 0, with three unpaired electrons and 32% of the atoms' spin on one Cu, it has 4 Si at 2.11 Å, where C had 4 Si at 1.89 Å. At a charge of +1, with two unpaired electrons and 43% of the atoms' spin on one Cu and one Si, it has 4 Si at 2.13 to 2.19 Å, where C had 4 Si at 1.89 Å. At a charge of +2, with one unpaired electron and 51% of the atoms' spin on one Cu and one Si, it has 4 Si at 2.16 to 2.24 Å, where C had 4 Si at 1.89 Å, and lies 0.3 Å off the site.", "At a charge of +2 the defect can capture an electron from the conduction-band bottom, which frees 1.79 eV. The atoms then move, by 2.0 amu^½ Å in mass-weighted distance, and give 0.48 eV to phonons, so the emission peaks at 1.31 eV. Of that relaxation, 0.09 eV is the correction for the cell's size, mostly for the ions' polarisation beyond it. The motion and its forces are only those within the cell. By the forces that set off that motion, the phonons' mean energy is 63 meV, and so the Huang–Rhys factor is 7.7. That makes the band 0.41 eV wide at half its height in the cold, and 0.45 eV at 300 K. The two states' parabolas cross 0.89 eV up, which is the classical barrier to capture without light. Any error in HSE06's gap passes into these energies. Stiff modes rule the phonons' mean energy, so the Huang–Rhys factor is a lower bound. This isn't the light of a transition within Cu's own d or f shells, which wasn't calculated. In our tests in GaN, this method's emission peaks were 0.15 to 0.9 eV too low.", "Where Cu has a partly filled d or f shell, its levels are less sure, since r²SCAN misplaces such a shell. The spin isn't settled, since in the first supercell, with no unpaired electrons the charge of +1 lies only about 0.01 eV higher than with two; and with one unpaired electron the charge of 0 lies only about 0.07 eV higher than with three; and with two unpaired electrons the charge of −1 lies only about 0.01 eV higher than with none. That near the conduction-band bottom, and at so high a charge, (−1/−2) may not lie in the gap at all, given the error of the correction for the cell's size.", "The levels on the other site are only for information, and are from r²SCAN's energies in the first supercell, counted from HSE06's valence-band top. On C2 it costs 0.04 eV more in mid-gap, and has (+3/+2) at 0.91 eV; (+2/+1) at 1.26 eV; (+1/0) at 1.92 eV; (0/−1) at 2.56 eV.", "The size correction reaches 1.8 eV in the first supercell, so the energy at a charge of +3 and −3 is less sure. The charge +2 is stable by only 0.06 eV, which is within this method's error, so it may not be stable at all. Its structure at a charge of +3 isn't described here, and may differ by bonds that are broken or made. No charge more positive than +3 was calculated, though it may reach one, so a level may be missing, and the formation energy too high. Each charge's spin was chosen at a k-point that splits degenerate levels, and in PBEsol unless another came close there, so a higher one may be the true one. Only the nearest neighbours are listed, so longer bonds may be left out. An element's sites are numbered in the order in which the structure lists them. HSE06 often makes so wide a gap too narrow, by a few tenths of an eV or, in the widest, by over 2 eV, so levels may lie further from one edge or both than is given, and one just inside the true gap may be missed. The edges' error also passes into the formation energies of charged states, and of those with a shallow or localised carrier.", "The functionals r²SCAN, HSE06 and DD-RSH-CAM agree that this defect can turn positive (a donor level) or negative (an acceptor level), and that it is stable at a charge of +3, +2, +1, 0, −1 and −2. A level counts here however deep it is, and needn't dope the crystal. Further charges may be stable in each. Of the levels that can be compared, (+3/+2) differs most: r²SCAN, HSE06 and DD-RSH-CAM put it 39%, 41% and 43% of the way up their gaps, and differ by 4% of the gap. These results aren't independent: each hybrid starts from r²SCAN's structures and spins and tries no other charge, and r²SCAN takes HSE06's band edges.", "Across a series of dopants on C's site in this crystal, r²SCAN, HSE06 and DD-RSH-CAM mostly agree on the trend of the levels that all three give as values. Among 26 dopants, 612 pairs of those levels have the same charges and lie at least 5% of the gap apart in some functional, and all three put 551 of these pairs in the same order. That leaves out any level that one of them doesn't settle, on which they may agree less. On whether a dopant can turn positive, negative, both or neither anywhere in the gap, they agree for 20 of the 24 whose stable charges all three give."]}, "run_times": {"this_property": ["Our DFT code, r²SCAN single point (8 atoms, 192 k-points): 10 s on 4 vCPUs (Intel Xeon).", "Our DFT code, HSE06 single point with band energies (8 atoms, 192 k-points, bands at 2 k-points): 10 s on 16 vCPUs (Intel Xeon).", "Our DFT code, r²SCAN single point with band energies (8 atoms, 300 k-points, bands at 4 k-points): 7 s on 4 vCPUs (Intel Xeon).", "Our DFT code, r²SCAN DFPT Γ-point phonons, permittivity and Born charges with their ground state (8 atoms, 192 k-points, further k-points of its own for the field's response): 13 s on 16 vCPUs (Intel Xeon).", "pydefect, finite-size charge corrections, 84 runs: 1 to 4 s each on 4 vCPUs (AMD EPYC), summing to 3.6 min.", "Its runs, timed or not, include those on the perfect crystal, and any on an element, but not those behind its hull of competing phases."]}}